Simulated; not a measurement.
{"formula": "K2Pb(SeO3)2", "space_group": "R-3m", "property": "refractive index and optical absorption", "method": {"name": "r²SCAN by independent particles, moved to HSE06's gap, without excitons, local fields, phonons or spin–orbit coupling", "program": "dft", "known_error": "In our tests on 54 crystals with direct gaps over 1.2 eV, it missed the refractive index measured below the gap by 3% on average, while Abbe numbers were about a quarter too high, and absorption near the edge was often only half the measured."}, "notes": ["Local fields, which are strong in a molecule or a molecular ion, would lower the index most along its bonds, and can halve the birefringence.", "The onsets share the error of HSE06's gap. In our tests on 56 compounds of Tl, Pb or Bi, HSE06 without spin–orbit coupling missed the measured gap by 0.5 eV on average, and was usually too wide.", "Coordinates of k are in the reciprocal axes of the conventional cell.", "The remaining notes are on the crystal's structure and ground state.", "The gap in r²SCAN is typically 20 to 30% too narrow, by our tests.", "With spin–orbit coupling a gap in r²SCAN is usually too narrow, so it needn't be nearer the real one than the gap without."], "caution": "Some of these results are doubtful; see the notes after them.", "structure": {"cell": {"a": 5.873, "c": 19.876}, "sites": [["K", "6c", 0, 0, 0.1961], ["Pb", "3a", 0, 0, 0], ["Se", "6c", 0, 0, 0.3863], ["O", "18h", 0.1519, 0.8481, 0.5784]], "relaxed_in": "r²SCAN", "starting_structure": "a calculated one, made by putting other elements into a structure from the Materials Project or the Crystallography Open Database and relaxing it with the learned potential PET-OMat"}, "values": {"refractive_index_at_long_wavelengths": 1.84, "electronic_permittivity": 3.37, "refractive_index_at_589_nm": 1.88, "refractive_index_at_589_nm_by_polarisation": {"across c": 1.92, "along c": 1.79}, "birefringence_at_long_wavelengths": 0.123, "birefringence_at_589_nm": 0.134, "abbe_number": 29, "onset_of_direct_absorption_at_1_per_μm_eV": 4.86, "onset_above_band_gap_eV": 0.46, "onset_of_direct_absorption_at_10_per_μm_eV": 4.97, "direct_absorption_at_589_nm_per_μm": 0, "efficiency_of_an_ideal_solar_cell_0.5_μm_thick_by_direct_absorption_percent": 0.0}, "ground_state": {"method": "r²SCAN", "program": "dft", "energy_above_hull_meV_per_atom": 19, "magnetic_order": "none"}, "notes_on_the_results": {"notes": ["Every transition is moved up by 0.84 eV, which makes the least direct gap 4.82 eV, as in HSE06. The band gap in HSE06 is 4.40 eV, and without phonons nothing is absorbed between the two.", "The transition across r²SCAN's least direct gap, at the zone-boundary point k = (0, 0, 1.5), is allowed: its Kane energy 2|p|²/m is 1.26 eV, as a mean over polarisations (0.00 across c and 3.8 along c).", "The polarisations' onsets lie close together: their spread, from where one reaches 1 per μm to where all do, is 0.04 eV.", "Up to 12 eV, the mean ε₂, smoothed by 0.1 eV, has peaks of 2.5 at 5.1 eV, 4.5 at 7.6 eV and 3.2 at 10.2 eV.", "Spin–orbit coupling, which is left out, narrows the least direct gap by 0.39 eV, and may move the onsets by as much."]}, "run_times": {"this_property": ["HSE06 single point with band energies (11 atoms, 25 k-points, bands at 6 k-points): 19 s on 16 vCPUs (Intel Xeon).", "r²SCAN single point with independent-particle optics (11 atoms, 108 k-points, 90 bands, k·p interpolation between the k-points): 55 s on 4 vCPUs (Intel Xeon).", "r²SCAN single point with independent-particle optics (11 atoms, 108 k-points, 1 k-point for the optics, 22 empty bands): 15 s on 4 vCPUs (Intel Xeon).", "Together these used 9.7 vCPU-minutes."]}}